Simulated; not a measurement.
{"formula": "Ca6PtAs2", "space_group": "P-62m", "property": "electric field gradients and quadrupole couplings", "method": {"name": "r²SCAN+rVV10", "program": "dft", "known_error": "In our tests on 74 crystals, none a known magnet or with a U, 83 quadrupole couplings lay typically 10% from the measured ones, but small ones can be far off, and in four salts with nearly degenerate d orbitals Fe's Mössbauer splittings were mostly 1.6 to 3 times too large."}, "notes": ["The gradients are for atoms at rest. Vzz is the tensor's principal value of largest size. A coupling is the size of eQVzz/h, for the isotope's tabulated quadrupole moment Q (Stone, IAEA, INDC(NDS)-0833, 2021). A site's number counts its element's sites in the structure's order.", "Spin–orbit coupling is left out, which can move the gradients at and beside Pt. In our tests it moved some heavy elements' by next to nothing, and Bi's in Bi₂Se₃ by over half.", "The gradients are those of the magnetic state, whose order, uneven filling of the orbitals or slight distortion can give a site a gradient or an asymmetry that the structure's symmetry forbids. Where it makes a site's atoms differ, the largest is given. An NQR line leaves out the hyperfine field of that order, which would split it."], "caution": "Some of these results are doubtful; see the notes after them.", "structure": {"cell": {"a": 7.849, "c": 4.438}, "sites": [["Ca", "3f", 0.4113, 0, 0], ["Ca", "3g", 0.7464, 0, 0.5], ["Pt", "1a", 0, 0, 0], ["As", "2d", "1/3", "2/3", 0.5]], "relaxed_in": "r²SCAN+rVV10", "starting_structure": "a calculated one from the Alexandria database"}, "values": {"sites": {"Ca1": {"Vzz_1e21_V_per_m2": 0.62, "asymmetry": 0.03, "isotope": "43Ca", "quadrupole_coupling_size_MHz": 0.614, "highest_NQR_line_MHz": 0.131}, "Ca2": {"Vzz_1e21_V_per_m2": 1.42, "asymmetry": 0.49, "isotope": "43Ca", "quadrupole_coupling_size_MHz": 1.4, "highest_NQR_line_MHz": 0.293}, "Pt": {"Vzz_1e21_V_per_m2": null}, "As": {"Vzz_1e21_V_per_m2": 2.27, "asymmetry": 0.0, "Vzz_axis": "along c", "isotope": "75As", "quadrupole_coupling_size_MHz": 17.1, "highest_NQR_line_MHz": 8.55}}}, "ground_state": {"method": "r²SCAN+rVV10", "program": "dft", "energy_above_hull_meV_per_atom": 57, "magnetic_order": "ferromagnetic", "kind_of_order_is_decided_in_this_method": false}, "notes_on_the_results": {"notes": ["In 10²¹ V/m², Vzz comes out as +22.4 (asymmetry 0.00) at Pt. That isn't given as a value, since it's what is left of large parts that cancel, on which our codes have disagreed.", "By Löwdin's projections, As's p orbital along the axis of Vzz holds 1.43 electrons, and the two across it 1.44 each on average. These counts move charge from anions to cations, so they compare only between sites with like neighbours, and to about 0.03 electron. In our tests an imbalance of under 0.2 electron followed the gradient poorly.", "At Ca1 and Ca2, a coarser mesh of k-points may change the gradient by up to a quarter, or by 0.04 × 10²¹ V/m² where it is small.", "The remaining notes are on the crystal's structure and ground state.", "The magnetic order is undecided, since a rougher run with opposed spins, which are slight within the atomic spheres, ended near or below parallel spins and wasn't followed up. DFT often gives a metal weak moments that the real one lacks, so this one's may not be real."]}, "run_times": {"this_property": ["r²SCAN+rVV10 single point with electric field gradients, 2 runs (9 atoms, spin-polarised): 59 s (896 k-points) and 3.4 min (2,299 k-points) on 16 vCPUs.", "r²SCAN+rVV10 single point (9 atoms, 539 k-points, spin-polarised): 45 s on 16 vCPUs (AMD EPYC).", "Together these used 82 vCPU-minutes."]}}